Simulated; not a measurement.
{"formula": "C15H14F2N2O", "space_group": "P2_12_12", "property": "orbital make-up of the electronic states", "method": {"name": "r²SCAN+rVV10, with Löwdin's projections of the states", "program": "our DFT code", "known_error": "In our tests on 61 crystals, our DFT code and VASP agreed within 0.05 eV on a centre and 1 point on a share nine times in ten, but another choice of orbitals often changes a share by 10 to 60% of itself, and typically moves a centre by 0.1 eV, or by 0.3 for an early metal's d and 0.7 for a metal's p."}, "notes": ["Our DFT code projects the states on free atoms' orbitals, made orthogonal by Löwdin's method, and our own script averages over energy, so counts and shares are approximate.", "A shell's centre is the mean energy of the middle 80% of its filled states, over all its element's atoms, and its marks are the means around their 10% and 90% points. Its count includes its share of the bonds, so a formally empty shell has one too.", "Energies are from the valence-band top, and states are counted down to −12 eV. A shell may have gaps between its marks, so its centre is a mean and needn't be a level. Weight in a distant band can pull a mark far out, and the centre too.", "The shares of the highest filled and the lowest empty state are means over any states that are degenerate with them. Those within 0.3 eV can differ, since a flatter band nearby can outweigh that state.", "The rest of the states lies in shells that aren't named, such as most elements' outer s, or in no orbital, as between the atoms.", "The remaining notes are on the crystal's structure and ground state.", "In a crystal of molecules, the gap in r²SCAN+rVV10 was typically 35 to 45% narrower than by G₀W₀ in our tests."], "caution": "Some of these results are doubtful; see the notes after them.", "values": {"filled_shells": {"C 2p": {"electrons_per_atom": 2.7, "centre_eV": -4.8, "lower_mark_eV": -9.3, "upper_mark_eV": -0.9}, "H 1s": {"electrons_per_atom": 0.7, "centre_eV": -5.83, "lower_mark_eV": -10.1, "upper_mark_eV": -2.6}, "O 2p": {"electrons_per_atom": 4.8, "centre_eV": -2.82, "lower_mark_eV": -6.9, "upper_mark_eV": -0.8}, "N 2p": {"electrons_per_atom": 3.8, "centre_eV": -4.82, "lower_mark_eV": -9.5, "upper_mark_eV": -0.1}, "F 2p": {"electrons_per_atom": 5.3, "centre_eV": -5.77, "lower_mark_eV": -8.9, "upper_mark_eV": -3.0}}, "shares_within_0.3_eV_of_the_valence_band_top_percent": {"N 2p": 50, "C 2p": 36, "H 1s": 8, "F 2p": 3, "O 2p": 2, "the rest": 2}, "shares_within_0.3_eV_of_the_conduction_band_bottom_percent": {"C 2p": 91, "H 1s": 1, "O 2p": 1, "the rest": 7}, "shares_of_the_highest_filled_state_percent": {"N 2p": 51, "C 2p": 36, "H 1s": 9, "F 2p": 2, "the rest": 2}, "shares_of_the_lowest_empty_state_percent": {"C 2p": 90, "O 2p": 1, "H 1s": 1, "the rest": 8}}, "structure": {"cell": {"a": 5.936, "b": 23.277, "c": 4.588}, "sites": [["C", "2a", 0, 0, 0.0333], ["C", "4c", 0.0677, 0.5958, 0.6452], ["C", "4c", 0.0711, 0.3018, 0.384], ["C", "4c", 0.1323, 0.6729, 0.3139], ["C", "4c", 0.1383, 0.3798, 0.7234], ["C", "4c", 0.2051, 0.6221, 0.4398], ["C", "4c", 0.2055, 0.3287, 0.5915], ["C", "4c", 0.2108, 0.9093, 0.0607], ["H", "4c", 0.1017, 0.9629, 0.4125], ["H", "4c", 0.121, 0.5557, 0.7439], ["H", "4c", 0.1255, 0.2629, 0.275], ["H", "4c", 0.0782, 0.8794, -0.0067], ["H", "4c", 0.1339, 0.8098, 0.3499], ["H", "4c", 0.1947, 0.4216, 0.1341], ["H", "4c", 0.1362, 0.1032, 0.6247], ["O", "2a", 0, 0, 0.7613], ["N", "4c", 0.1153, 0.9606, 0.1918], ["F", "4c", 0.2653, 0.6982, 0.1117]], "relaxed_in": "r²SCAN+rVV10", "starting_structure": "a measured one from the Crystallography Open Database"}, "ground_state": {"method": "r²SCAN+rVV10", "program": "our DFT code", "energy_above_hull_meV_per_atom": 231, "magnetic_order": "none"}, "notes_on_the_results": {"notes": ["What a shell has below the lowest energy that is counted, as in the 2s bands of N, O and F, is left out, so its count can be short. That limit may run through a band here, so the marks and centres of H 1s may depend on it.", "The remaining notes are on the crystal's structure and ground state.", "The crystal's relaxation moved far from the starting structure.", "Its volume ends 7% smaller than in the measured structure from which it began. The calculation leaves out thermal and zero-point expansion."]}, "run_times": {"this_property": ["Our DFT code, r²SCAN+rVV10 single point with density of states (68 atoms, 90 k-points, 360-point k-mesh for the density of states): 4.5 min on 16 vCPUs (Intel Xeon)."]}}